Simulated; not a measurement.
{"material": "LaC₂ on H-terminated diamond(110)", "family": "contacts to diamond", "design": {"semiconductor": "diamond", "face": "(110)", "contact": "LaC2", "termination": "H"}, "name": "LaC₂ on H-terminated diamond(110)", "semiconductor": "diamond", "semiconductor_face": "(110)", "contact": "LaC2", "contact_structure": "relaxed from COD 4124622", "contact_space_group": "I4/mmm", "spin": "none, so any magnetic order is left out", "terminating_element": "H", "segregated_element": null, "method": "Periodic cells of alternating semiconductor and contact, each with two interfaces and its own orientation of the contact, which takes the strain. The learned potential PET-MAD chose each cell's endings and arrangement. Our DFT code then relaxed all but the semiconductor's middle in r²SCAN (PAW, 480 eV). A barrier joins r²SCAN's Fermi level to the bulk's HSE06 band edges through the electrostatic potential in that middle, with spin–orbit coupling in the valence edge. It and the interface energy are means of the cell's two interfaces. The interface energy is against the bulk semiconductor and the strained contact, whose strain energy is the learned potential's, at the chemical potentials given, which are in the middle of any range that is left free, and against the pure element for any added atoms. That with no reservoir has each cell at the potentials that favour it least, of those that the two crystals allow. A relaxation has settled once its forces are under 0.12 eV/Å and the next step promises under 0.03 eV, or once they are under 0.35 eV/Å and two steps have gained under 0.03 eV.", "check_against_measurements": {"summary": "This method failed its comparison with measurements on such contacts. Against published hole barriers of 38 contacts on bare or terminated diamond, it was 0.62 eV off (root mean square), and 0.31 eV too high on average. The difference between two contacts or terminations was 0.66 eV off, which ties with the 0.67 eV of predicting none. Compounds and interface energies are unchecked. That comparison came before terminated faces were made to keep their order, and a rerun of most of those cases was no better. The calculated gap is 5.30 eV, against a measured 5.47 (as quoted by Baumann and Nemanich, Journal of Applied Physics 83, 2072, 1998). So these values are this method's, and aren't known to be a real contact's.", "properties": {}}, "notes": ["the interface energy includes the added atoms' binding, against their own gas or crystal, so it can be negative", "every interface is clean and at 0 K; the search lets the outer 3 to 4 Å of each crystal mix, which for a reactive metal can take up most or all of the contact, as that may be only 11 Å thick", "the search is short and can miss the lowest arrangement, and the barriers have no image lowering or band bending", "the k-mesh is shifted to leave out the zone's centre, so states at a band's very edge aren't sampled; a negative barrier means that the Fermi level lies in the band, and its size is rough", "VASP supplied the band edges' small steps from the k-mesh to the true extrema, and the spin–orbit shift", "each face has one terminating atom for each of its outer atoms, and the search favoured arrangements that keep that layer on it under the contact"], "electron_barrier_eV": 3.53, "hole_barrier_eV": 1.77, "hse06_band_gap_eV": 5.3, "interface_energy_J_per_m2": 0.03, "interface_energy_with_no_reservoir_J_per_m2": 0.03, "values_are": "means over the cells", "cells_without_a_result": 0, "barrier_standard_error_eV": 0.19, "barrier_standard_error_is": "from these cells' scatter", "chemical_potentials_against_the_elements_eV": {"C": 0.0, "La": -1.2}, "cells": [{"contact_face": "(110)", "contact_strains_percent": [1.1, -3.5], "area_angstrom2": 35.9, "formula": "C116H16La10", "electron_barrier_eV": 3.72, "hole_barrier_eV": 1.58, "interface_energy_J_per_m2": -0.31, "k_mesh": [6, 4, 1], "largest_force_eV_per_angstrom": 0.185, "relaxation_settled": true, "thickest_mixed_layer_angstrom": 0.0, "contact_atoms": 30, "contact_atoms_over_3.6_angstrom_from_the_semiconductors": 30, "structure_from_the_learned_potential": {"lattice_angstrom": [[2.518, 3.561, 0.0], [-7.553, 3.561, 0.0], [-1.311, 1.761, 32.479]], "species": ["C", "C", "C", "C", "La", "La", "La", "La", "C", "C", "C", "C", "H", "H", "H", "H", "H", "H", "H", "H", "C", "C", "C", "C", "C", "C", "C", "C", "C", "C", "C", "C", "C", "C", "C", "C", "C", "C", "C", "C", "C", "C", "C", "C", "C", "C", "C", "C", "C", "C", "C", "C", "C", "C", "C", "C", "C", "C", "C", "C", "C", "C", "C", "C", "C", "C", "C", "C", "C", "C", "C", "C", "C", "C", "C", "C", "C", "C", "C", "C", "C", "C", "C", "C", "C", "C", "C", "C", "C", "C", "C", "C", "C", "C", "C", "C", "C", "C", "C", "C", "C", "C", "C", "C", "C", "C", "C", "C", "C", "C", "C", "C", "C", "C", "C", "C", "H", "H", "H", "H", "H", "H", "H", "H", "C", "C", "C", "C", "La", "La", "La", "La", "C", "C", "C", "C", "La", "La", "C", "C", "C", "C"], "cartesian_positions_angstrom": [[1.288, 3.827, -13.431], [0.008, 0.641, -13.433], [-2.488, 5.606, -13.421], [-3.77, 2.422, -13.422], [-5.015, 4.9, -13.478], [-1.238, 3.123, -13.478], [-0.622, 0.443, -10.774], [-4.399, 2.224, -10.752], [-0.645, 3.299, -10.646], [-5.638, 4.71, -10.636], [-4.42, 5.078, -10.64], [-1.861, 2.93, -10.628], [-2.517, 3.245, -7.815], [-1.263, 4.75, -7.809], [-3.787, 4.761, -7.804], [-6.3, 4.771, -7.814], [-5.032, 6.816, -7.805], [-0.009, 3.238, -7.816], [-5.046, 3.258, -7.812], [-1.271, 1.209, -7.817], [-3.784, 1.8, -6.892], [-3.788, 5.359, -6.888], [-5.045, 2.648, -6.896], [-2.527, 2.654, -6.896], [-0.006, 2.649, -6.895], [1.254, 1.799, -6.892], [-5.042, 6.213, -6.886], [-1.268, 1.806, -6.894], [-1.266, 4.446, -5.664], [-5.042, 3.562, -5.668], [-6.298, 4.448, -5.66], [-0.006, 0.011, -5.661], [-2.522, 3.561, -5.662], [-3.781, 4.441, -5.662], [-1.268, 0.888, -5.665], [-0.007, 3.564, -5.664], [-5.037, 2.672, -4.402], [-5.04, 6.231, -4.403], [-1.26, 5.339, -4.401], [-1.265, 1.78, -4.402], [-2.523, 2.673, -4.401], [-0.006, 2.672, -4.403], [-3.778, 5.34, -4.406], [-6.301, 5.341, -4.402], [-5.036, 3.561, -3.147], [-3.777, 4.451, -3.147], [-2.518, 3.561, -3.147], [-1.259, 4.451, -3.147], [-5.036, 7.121, -3.147], [-6.294, 4.451, -3.147], [0.0, 3.561, -3.147], [-1.259, 0.89, -3.147], [-3.777, 5.341, -1.888], [-5.036, 2.67, -1.888], [-1.259, 5.341, -1.888], [-2.518, 2.67, -1.888], [1.259, 1.78, -1.888], [-5.036, 6.231, -1.888], [-1.259, 1.78, -1.888], [0.0, 2.67, -1.888], [-5.036, 3.561, -0.629], [-3.777, 4.451, -0.629], [-2.518, 3.561, -0.629], [-1.259, 4.451, -0.629], [-5.036, 7.121, -0.629], [-6.294, 4.451, -0.629], [0.0, 3.561, -0.629], [-1.259, 0.89, -0.629], [-3.777, 5.341, 0.629], [-5.036, 2.67, 0.629], [-3.777, 1.78, 0.629], [-2.518, 2.67, 0.629], [-6.294, 5.341, 0.629], [-5.036, 6.231, 0.629], [-1.259, 1.78, 0.629], [0.0, 2.67, 0.629], [-5.036, 3.561, 1.888], [-3.777, 4.451, 1.888], [-2.518, 3.561, 1.888], [-1.259, 4.451, 1.888], [-5.036, 7.121, 1.888], [-6.294, 4.451, 1.888], [0.0, 3.561, 1.888], [-1.259, 0.89, 1.888], [-3.777, 5.341, 3.147], [-5.036, 2.67, 3.147], [-3.777, 1.78, 3.147], [-2.518, 2.67, 3.147], [-6.294, 5.341, 3.147], [-5.036, 6.231, 3.147], [-1.259, 1.78, 3.147], [0.0, 2.67, 3.147], [-1.264, 4.452, 4.404], [-1.261, 0.891, 4.404], [-2.522, 3.558, 4.402], [-3.779, 4.45, 4.403], [-6.297, 4.451, 4.403], [-7.555, 3.558, 4.407], [-0.004, 3.56, 4.405], [-5.038, 3.56, 4.4], [-3.786, 1.788, 5.662], [-2.524, 2.664, 5.66], [-1.263, 1.784, 5.667], [-3.782, 5.345, 5.662], [-0.002, 2.662, 5.663], [-5.044, 2.669, 5.661], [-5.041, 6.224, 5.664], [-6.298, 5.341, 5.667], [-2.524, 3.582, 6.885], [-1.266, 4.432, 6.89], [-0.007, 3.58, 6.89], [-1.265, 0.865, 6.893], [-5.042, 3.583, 6.892], [-3.783, 4.432, 6.893], [-7.562, 3.575, 6.895], [-6.305, 4.426, 6.897], [-2.531, 2.988, 7.81], [-1.264, 5.025, 7.809], [-0.005, 2.993, 7.812], [-3.778, 5.03, 7.807], [-5.041, 2.979, 7.811], [-1.258, 1.465, 7.813], [-6.308, 5.038, 7.812], [-5.048, 6.543, 7.814], [-3.141, 4.707, 10.629], [1.851, 3.295, 10.633], [0.634, 2.923, 10.633], [-1.928, 5.076, 10.638], [-5.68, 3.999, 10.74], [-1.906, 2.218, 10.768], [1.239, 3.106, 13.47], [-2.536, 4.89, 13.47], [-5.068, 4.189, 13.414], [-6.304, 3.812, 13.415], [-1.292, 2.407, 13.428], [-2.528, 2.033, 13.43], [-1.913, 2.216, 16.234], [-5.69, 3.996, 16.232], [0.617, 2.919, 16.239], [-3.161, 4.701, 16.239], [1.85, 3.296, 16.237], [-1.928, 5.077, 16.238]]}, "structure_relaxed_in_r2scan": {"lattice_angstrom": [[2.518, 3.561, 0.0], [-7.553, 3.561, 0.0], [-1.31, 1.762, 32.511]], "species": ["C", "C", "C", "C", "La", "La", "La", "La", "C", "C", "C", "C", "H", "H", "H", "H", "H", "H", "H", "H", "C", "C", "C", "C", "C", "C", "C", "C", "C", "C", "C", "C", "C", "C", "C", "C", "C", "C", "C", "C", "C", "C", "C", "C", "C", "C", "C", "C", "C", "C", "C", "C", "C", "C", "C", "C", "C", "C", "C", "C", "C", "C", "C", "C", "C", "C", "C", "C", "C", "C", "C", "C", "C", "C", "C", "C", "C", "C", "C", "C", "C", "C", "C", "C", "C", "C", "C", "C", "C", "C", "C", "C", "C", "C", "C", "C", "C", "C", "C", "C", "C", "C", "C", "C", "C", "C", "C", "C", "C", "C", "C", "C", "C", "C", "C", "C", "H", "H", "H", "H", "H", "H", "H", "H", "C", "C", "C", "C", "La", "La", "La", "La", "C", "C", "C", "C", "La", "La", "C", "C", "C", "C"], "cartesian_positions_angstrom": [[1.291, 3.828, -13.443], [0.016, 0.632, -13.444], [-2.485, 5.608, -13.443], [-3.76, 2.412, -13.445], [-5.011, 4.9, -13.476], [-1.235, 3.12, -13.476], [-0.612, 0.447, -10.745], [-4.388, 2.227, -10.745], [-0.627, 3.3, -10.605], [-5.631, 4.714, -10.602], [-4.403, 5.078, -10.606], [-1.855, 2.936, -10.603], [-2.513, 3.251, -7.816], [-1.245, 4.755, -7.813], [-3.78, 4.761, -7.811], [-6.29, 4.771, -7.819], [-5.026, 6.8, -7.814], [-0.008, 3.244, -7.819], [-5.032, 3.252, -7.806], [-1.267, 1.216, -7.818], [-3.769, 1.8, -6.899], [-3.772, 5.354, -6.894], [-5.031, 2.647, -6.892], [-2.516, 2.66, -6.896], [0.001, 2.656, -6.898], [1.257, 1.8, -6.899], [-5.032, 6.206, -6.895], [-1.258, 1.806, -6.896], [-1.256, 4.45, -5.663], [-5.033, 3.565, -5.665], [-6.289, 4.45, -5.667], [0.005, 0.007, -5.672], [-2.515, 3.568, -5.662], [-3.775, 4.446, -5.663], [-1.256, 0.89, -5.668], [0.003, 3.566, -5.664], [-5.037, 2.673, -4.404], [-5.036, 6.235, -4.408], [-1.258, 5.345, -4.402], [-1.255, 1.78, -4.403], [-2.513, 2.672, -4.404], [0.003, 2.672, -4.403], [-3.777, 5.34, -4.403], [-6.293, 5.339, -4.404], [-5.036, 3.561, -3.147], [-3.777, 4.451, -3.147], [-2.518, 3.561, -3.147], [-1.259, 4.451, -3.147], [-5.036, 7.121, -3.147], [-6.294, 4.451, -3.147], [0.0, 3.561, -3.147], [-1.259, 0.89, -3.147], [-3.777, 5.341, -1.888], [-5.036, 2.67, -1.888], [-1.259, 5.341, -1.888], [-2.518, 2.67, -1.888], [1.259, 1.78, -1.888], [-5.036, 6.231, -1.888], [-1.259, 1.78, -1.888], [0.0, 2.67, -1.888], [-5.036, 3.561, -0.629], [-3.777, 4.451, -0.629], [-2.518, 3.561, -0.629], [-1.259, 4.451, -0.629], [-5.036, 7.121, -0.629], [-6.294, 4.451, -0.629], [0.0, 3.561, -0.629], [-1.259, 0.89, -0.629], [-3.777, 5.341, 0.629], [-5.036, 2.67, 0.629], [-3.777, 1.78, 0.629], [-2.518, 2.67, 0.629], [-6.294, 5.341, 0.629], [-5.036, 6.231, 0.629], [-1.259, 1.78, 0.629], [0.0, 2.67, 0.629], [-5.036, 3.561, 1.888], [-3.777, 4.451, 1.888], [-2.518, 3.561, 1.888], [-1.259, 4.451, 1.888], [-5.036, 7.121, 1.888], [-6.294, 4.451, 1.888], [0.0, 3.561, 1.888], [-1.259, 0.89, 1.888], [-3.777, 5.341, 3.147], [-5.036, 2.67, 3.147], [-3.777, 1.78, 3.147], [-2.518, 2.67, 3.147], [-6.294, 5.341, 3.147], [-5.036, 6.231, 3.147], [-1.259, 1.78, 3.147], [0.0, 2.67, 3.147], [-1.26, 4.451, 4.404], [-1.26, 0.891, 4.405], [-2.518, 3.558, 4.405], [-3.777, 4.45, 4.404], [-6.293, 4.451, 4.404], [-7.553, 3.561, 4.405], [-0.001, 3.559, 4.406], [-5.036, 3.558, 4.405], [-3.776, 1.781, 5.667], [-2.519, 2.668, 5.669], [-1.259, 1.784, 5.668], [-3.775, 5.343, 5.664], [0.001, 2.665, 5.666], [-5.034, 2.667, 5.666], [-5.033, 6.23, 5.666], [-6.291, 5.344, 5.666], [-2.514, 3.582, 6.897], [-1.252, 4.429, 6.898], [0.005, 3.575, 6.898], [-1.255, 0.866, 6.893], [-5.032, 3.58, 6.899], [-3.772, 4.433, 6.897], [-7.55, 3.575, 6.901], [-6.293, 4.43, 6.898], [-2.524, 2.99, 7.818], [-1.262, 5.017, 7.818], [0.01, 2.988, 7.819], [-3.766, 5.024, 7.814], [-5.021, 2.974, 7.812], [-1.242, 1.461, 7.813], [-6.301, 5.038, 7.811], [-5.038, 6.543, 7.819], [-3.143, 4.711, 10.584], [1.862, 3.292, 10.583], [0.632, 2.927, 10.585], [-1.915, 5.074, 10.584], [-5.675, 4.0, 10.714], [-1.9, 2.221, 10.724], [1.244, 3.108, 13.454], [-2.532, 4.889, 13.454], [-5.059, 4.181, 13.417], [-6.301, 3.816, 13.418], [-1.282, 2.4, 13.421], [-2.525, 2.036, 13.423], [-1.909, 2.215, 16.244], [-5.686, 3.995, 16.244], [0.622, 2.923, 16.246], [-3.155, 4.704, 16.246], [1.855, 3.287, 16.243], [-1.922, 5.068, 16.244]]}}, {"contact_face": "(101)", "contact_strains_percent": [1.6, -3.1], "area_angstrom2": 44.8, "formula": "C164H20La15", "electron_barrier_eV": 3.34, "hole_barrier_eV": 1.96, "interface_energy_J_per_m2": 0.37, "rough_electron_barriers_at_the_semiconductors_upper_and_lower_faces_from_the_field_in_its_middle_eV": [3.04, 3.64], "k_mesh": [6, 4, 1], "largest_force_eV_per_angstrom": 0.195, "relaxation_settled": true, "thickest_mixed_layer_angstrom": 0.0, "contact_atoms": 39, "contact_atoms_over_3.6_angstrom_from_the_semiconductors": 39, "structure_from_the_learned_potential": {"lattice_angstrom": [[2.518, 3.561, 0.0], [-7.553, 7.121, 0.0], [0.298, -1.502, 35.656]], "species": ["C", "C", "C", "C", "C", "C", "La", "La", "La", "H", "H", "H", "H", "H", "H", "H", "H", "H", "H", "C", "C", "C", "C", "C", "C", "C", "C", "C", "C", "C", "C", "C", "C", "C", "C", "C", "C", "C", "C", "C", "C", "C", "C", "C", "C", "C", "C", "C", "C", "C", "C", "C", "C", "C", "C", "C", "C", "C", "C", "C", "C", "C", "C", "C", "C", "C", "C", "C", "C", "C", "C", "C", "C", "C", "C", "C", "C", "C", "C", "C", "C", "C", "C", "C", "C", "C", "C", "C", "C", "C", "C", "C", "C", "C", "C", "C", "C", "C", "C", "C", "C", "C", "C", "C", "C", "C", "C", "C", "C", "C", "C", "C", "C", "C", "C", "C", "C", "C", "C", "C", "C", "C", "C", "C", "C", "C", "C", "C", "C", "C", "C", "C", "C", "C", "C", "C", "C", "C", "C", "C", "C", "C", "C", "C", "C", "C", "C", "C", "C", "C", "C", "C", "C", "C", "C", "C", "C", "C", "C", "H", "H", "H", "H", "H", "H", "H", "H", "H", "H", "La", "La", "La", "C", "C", "C", "C", "C", "C", "La", "La", "La", "C", "C", "C", "C", "C", "C", "La", "La", "La", "C", "C", "C", "C", "C", "C", "La", "La", "La"], "cartesian_positions_angstrom": [[-1.241, 2.263, -13.006], [-2.93, 5.836, -13.011], [-4.605, 9.384, -12.993], [-1.922, 6.381, -12.317], [-0.244, 2.81, -12.302], [-6.128, 6.372, -12.292], [-2.488, 3.871, -11.348], [-4.166, 7.409, -11.312], [1.691, 3.864, -11.305], [-6.305, 8.61, -9.082], [-0.016, 2.965, -9.071], [-2.507, 6.523, -9.07], [-3.793, 5.048, -9.07], [-1.243, 5.047, -9.071], [-5.077, 6.499, -9.051], [-3.771, 8.648, -9.045], [-5.014, 10.05, -9.037], [-1.268, 1.531, -9.041], [-2.526, 2.903, -9.025], [-6.294, 8.004, -8.152], [-0.002, 3.582, -8.152], [-1.262, 4.431, -8.151], [-3.78, 4.429, -8.149], [-2.518, 7.14, -8.151], [1.257, 4.434, -8.149], [-5.04, 7.144, -8.15], [-3.776, 7.992, -8.152], [0.004, 0.028, -8.148], [-2.521, 3.576, -8.144], [1.257, 1.799, -6.926], [-1.264, 5.35, -6.918], [-2.522, 6.231, -6.919], [-3.779, 5.351, -6.921], [-5.034, 9.793, -6.917], [-1.259, 1.787, -6.915], [-5.036, 6.231, -6.914], [-3.778, 8.911, -6.924], [-2.52, 2.663, -6.912], [-0.004, 2.67, -6.921], [-2.518, 3.563, -5.657], [-7.549, 7.131, -5.66], [-2.518, 7.128, -5.655], [-3.777, 8.015, -5.664], [1.261, 4.453, -5.658], [-5.035, 7.13, -5.656], [-6.29, 8.02, -5.664], [0.0, 3.568, -5.658], [-1.261, 4.451, -5.658], [-3.775, 4.452, -5.659], [-2.518, 2.667, -4.401], [-2.518, 6.232, -4.401], [-5.035, 9.797, -4.405], [-1.255, 1.784, -4.401], [-3.78, 8.903, -4.402], [-5.039, 6.231, -4.404], [-1.261, 5.343, -4.4], [1.261, 1.784, -4.402], [-3.778, 5.346, -4.402], [0.004, 2.673, -4.403], [-5.036, 7.121, -3.147], [-3.777, 8.011, -3.147], [-2.518, 3.561, -3.147], [-1.259, 4.451, -3.147], [-2.518, 7.121, -3.147], [-3.777, 4.451, -3.147], [-5.036, 10.682, -3.147], [-6.294, 8.011, -3.147], [0.0, 3.561, -3.147], [1.259, 4.451, -3.147], [-3.777, 8.902, -1.888], [-5.036, 6.231, -1.888], [-1.259, 5.341, -1.888], [-2.518, 2.67, -1.888], [-3.777, 5.341, -1.888], [-2.518, 6.231, -1.888], [1.259, 1.78, -1.888], [-5.036, 9.792, -1.888], [-1.259, 1.78, -1.888], [0.0, 2.67, -1.888], [-5.036, 7.121, -0.629], [-3.777, 8.011, -0.629], [-2.518, 3.561, -0.629], [-1.259, 4.451, -0.629], [-2.518, 7.121, -0.629], [-3.777, 4.451, -0.629], [-7.553, 7.121, -0.629], [-6.294, 8.011, -0.629], [0.0, 3.561, -0.629], [1.259, 4.451, -0.629], [-3.777, 8.902, 0.629], [-5.036, 6.231, 0.629], [-1.259, 5.341, 0.629], [-2.518, 2.67, 0.629], [-3.777, 5.341, 0.629], [-2.518, 6.231, 0.629], [1.259, 1.78, 0.629], [-5.036, 9.792, 0.629], [-1.259, 1.78, 0.629], [0.0, 2.67, 0.629], [-5.036, 7.121, 1.888], [-3.777, 8.011, 1.888], [-2.518, 3.561, 1.888], [-1.259, 4.451, 1.888], [-2.518, 7.121, 1.888], [-3.777, 4.451, 1.888], [-5.036, 10.682, 1.888], [-6.294, 8.011, 1.888], [0.0, 3.561, 1.888], [1.259, 4.451, 1.888], [-3.777, 8.902, 3.147], [-5.036, 6.231, 3.147], [-1.259, 5.341, 3.147], [-2.518, 2.67, 3.147], [-3.777, 5.341, 3.147], [-2.518, 6.231, 3.147], [-6.294, 8.902, 3.147], [-5.036, 9.792, 3.147], [-1.259, 1.78, 3.147], [0.0, 2.67, 3.147], [0.006, 0.002, 4.402], [-2.521, 3.56, 4.405], [0.002, 3.561, 4.405], [-3.781, 4.449, 4.401], [-2.523, 7.121, 4.404], [1.263, 4.452, 4.406], [-3.777, 8.014, 4.404], [-5.033, 7.123, 4.402], [-1.26, 4.449, 4.406], [-6.29, 8.015, 4.406], [-2.517, 2.669, 5.666], [-5.032, 9.794, 5.662], [-2.519, 6.23, 5.663], [-1.256, 1.785, 5.665], [0.002, 2.673, 5.669], [1.262, 1.786, 5.665], [-3.779, 5.341, 5.66], [-3.775, 8.905, 5.662], [-5.036, 6.23, 5.659], [-1.259, 5.343, 5.666], [1.261, 4.452, 6.926], [-2.515, 3.568, 6.924], [0.0, 0.007, 6.92], [-3.775, 4.45, 6.924], [-2.517, 7.126, 6.925], [-6.293, 8.01, 6.927], [0.002, 3.57, 6.93], [-3.776, 8.008, 6.922], [-5.034, 7.128, 6.92], [-1.256, 4.45, 6.933], [-1.25, 1.809, 8.155], [-5.037, 6.218, 8.154], [-2.515, 2.65, 8.156], [0.007, 2.659, 8.164], [-5.032, 9.784, 8.157], [-3.779, 5.367, 8.159], [-1.253, 5.364, 8.164], [-2.512, 6.209, 8.159], [-3.775, 8.929, 8.154], [1.265, 1.81, 8.159], [-5.03, 10.455, 9.04], [1.279, 4.712, 9.046], [-3.78, 4.712, 9.052], [-2.544, 3.3, 9.051], [-2.484, 6.848, 9.064], [-5.046, 6.823, 9.079], [-3.76, 8.316, 9.078], [0.016, 3.272, 9.084], [-6.308, 8.317, 9.079], [-1.24, 4.766, 9.098], [-1.707, 2.348, 11.337], [-3.396, 5.924, 11.344], [-5.078, 9.46, 11.372], [-1.436, 6.96, 12.319], [0.233, 3.398, 12.328], [-5.644, 6.949, 12.34], [-2.962, 3.948, 13.026], [-4.64, 7.495, 13.04], [1.227, 3.947, 13.035], [-0.993, 4.994, 14.31], [-5.192, 4.992, 14.314], [0.68, 1.429, 14.313], [-1.527, 2.505, 15.796], [-3.203, 6.06, 15.799], [-4.886, 9.622, 15.798], [-0.601, 3.063, 16.473], [-2.277, 6.621, 16.473], [-6.477, 6.621, 16.472], [-2.793, 4.138, 17.842], [-4.474, 7.696, 17.839], [1.403, 4.137, 17.841], [-0.794, 5.212, 19.213], [-4.994, 5.211, 19.211], [0.885, 1.648, 19.212], [0.133, 5.77, 19.887], [-4.069, 5.772, 19.886], [-5.743, 9.327, 19.89], [-2.074, 6.841, 21.368], [-6.273, 6.841, 21.374], [-0.393, 3.283, 21.37]]}, "structure_relaxed_in_r2scan": {"lattice_angstrom": [[2.518, 3.561, 0.0], [-7.553, 7.121, 0.0], [0.3, -1.498, 37.181]], "species": ["C", "C", "C", "C", "C", "C", "La", "La", "La", "H", "H", "H", "H", "H", "H", "H", "H", "H", "H", "C", "C", "C", "C", "C", "C", "C", "C", "C", "C", "C", "C", "C", "C", "C", "C", "C", "C", "C", "C", "C", "C", "C", "C", "C", "C", "C", "C", "C", "C", "C", "C", "C", "C", "C", "C", "C", "C", "C", "C", "C", "C", "C", "C", "C", "C", "C", "C", "C", "C", "C", "C", "C", "C", "C", "C", "C", "C", "C", "C", "C", "C", "C", "C", "C", "C", "C", "C", "C", "C", "C", "C", "C", "C", "C", "C", "C", "C", "C", "C", "C", "C", "C", "C", "C", "C", "C", "C", "C", "C", "C", "C", "C", "C", "C", "C", "C", "C", "C", "C", "C", "C", "C", "C", "C", "C", "C", "C", "C", "C", "C", "C", "C", "C", "C", "C", "C", "C", "C", "C", "C", "C", "C", "C", "C", "C", "C", "C", "C", "C", "C", "C", "C", "C", "C", "C", "C", "C", "C", "C", "H", "H", "H", "H", "H", "H", "H", "H", "H", "H", "La", "La", "La", "C", "C", "C", "C", "C", "C", "La", "La", "La", "C", "C", "C", "C", "C", "C", "La", "La", "La", "C", "C", "C", "C", "C", "C", "La", "La", "La"], "cartesian_positions_angstrom": [[-1.247, 2.257, -14.051], [-2.933, 5.83, -14.067], [-4.608, 9.379, -14.04], [-1.927, 6.404, -13.408], [-0.248, 2.827, -13.378], [-6.128, 6.391, -13.368], [-2.502, 3.905, -12.409], [-4.178, 7.444, -12.375], [1.686, 3.889, -12.369], [-6.295, 8.588, -9.077], [0.002, 2.993, -9.083], [-2.516, 6.541, -9.062], [-3.775, 5.011, -9.078], [-1.261, 5.012, -9.077], [-5.044, 6.55, -9.081], [-3.773, 8.583, -9.082], [-5.032, 10.116, -9.075], [-1.253, 1.466, -9.074], [-2.517, 2.984, -9.073], [-6.294, 7.996, -8.156], [0.003, 3.579, -8.158], [-1.261, 4.429, -8.154], [-3.776, 4.428, -8.152], [-2.516, 7.136, -8.148], [1.262, 4.432, -8.156], [-5.037, 7.142, -8.158], [-3.775, 7.991, -8.159], [0.002, 0.022, -8.151], [-2.519, 3.578, -8.152], [1.257, 1.784, -6.926], [-1.26, 5.34, -6.923], [-2.518, 6.225, -6.92], [-3.781, 5.343, -6.925], [-5.034, 9.787, -6.927], [-1.258, 1.783, -6.928], [-5.038, 6.23, -6.929], [-3.775, 8.903, -6.93], [-2.519, 2.662, -6.927], [-0.002, 2.667, -6.928], [-2.52, 3.559, -5.666], [-7.554, 7.121, -5.666], [-2.52, 7.119, -5.664], [-3.778, 8.012, -5.666], [1.258, 4.453, -5.667], [-5.038, 7.12, -5.666], [-6.296, 8.012, -5.666], [-0.0, 3.559, -5.667], [-1.26, 4.449, -5.662], [-3.78, 4.449, -5.664], [-2.517, 2.672, -4.405], [-2.52, 6.232, -4.407], [-5.038, 9.793, -4.407], [-1.26, 1.779, -4.406], [-3.779, 8.901, -4.406], [-5.037, 6.232, -4.405], [-1.259, 5.342, -4.406], [1.256, 1.779, -4.408], [-3.779, 5.34, -4.406], [-0.002, 2.672, -4.408], [-5.036, 7.121, -3.147], [-3.777, 8.011, -3.147], [-2.518, 3.561, -3.147], [-1.259, 4.451, -3.147], [-2.518, 7.121, -3.147], [-3.777, 4.451, -3.147], [-5.036, 10.682, -3.147], [-6.294, 8.011, -3.147], [0.0, 3.561, -3.147], [1.259, 4.451, -3.147], [-3.777, 8.902, -1.888], [-5.036, 6.231, -1.888], [-1.259, 5.341, -1.888], [-2.518, 2.67, -1.888], [-3.777, 5.341, -1.888], [-2.518, 6.231, -1.888], [1.259, 1.78, -1.888], [-5.036, 9.792, -1.888], [-1.259, 1.78, -1.888], [0.0, 2.67, -1.888], [-5.036, 7.121, -0.629], [-3.777, 8.011, -0.629], [-2.518, 3.561, -0.629], [-1.259, 4.451, -0.629], [-2.518, 7.121, -0.629], [-3.777, 4.451, -0.629], [-7.553, 7.121, -0.629], [-6.294, 8.011, -0.629], [0.0, 3.561, -0.629], [1.259, 4.451, -0.629], [-3.777, 8.902, 0.629], [-5.036, 6.231, 0.629], [-1.259, 5.341, 0.629], [-2.518, 2.67, 0.629], [-3.777, 5.341, 0.629], [-2.518, 6.231, 0.629], [1.259, 1.78, 0.629], [-5.036, 9.792, 0.629], [-1.259, 1.78, 0.629], [0.0, 2.67, 0.629], [-5.036, 7.121, 1.888], [-3.777, 8.011, 1.888], [-2.518, 3.561, 1.888], [-1.259, 4.451, 1.888], [-2.518, 7.121, 1.888], [-3.777, 4.451, 1.888], [-5.036, 10.682, 1.888], [-6.294, 8.011, 1.888], [0.0, 3.561, 1.888], [1.259, 4.451, 1.888], [-3.777, 8.902, 3.147], [-5.036, 6.231, 3.147], [-1.259, 5.341, 3.147], [-2.518, 2.67, 3.147], [-3.777, 5.341, 3.147], [-2.518, 6.231, 3.147], [-6.294, 8.902, 3.147], [-5.036, 9.792, 3.147], [-1.259, 1.78, 3.147], [0.0, 2.67, 3.147], [0.001, 0.0, 4.407], [-2.517, 3.558, 4.407], [-0.0, 3.56, 4.406], [-3.776, 4.45, 4.408], [-2.518, 7.119, 4.409], [1.259, 4.452, 4.408], [-3.776, 8.012, 4.406], [-5.032, 7.119, 4.406], [-1.26, 4.451, 4.406], [-6.291, 8.011, 4.406], [-2.52, 2.673, 5.669], [-5.032, 9.792, 5.666], [-2.519, 6.233, 5.671], [-1.26, 1.781, 5.668], [0.0, 2.672, 5.666], [1.26, 1.781, 5.664], [-3.776, 5.337, 5.668], [-3.774, 8.9, 5.665], [-5.034, 6.231, 5.666], [-1.261, 5.338, 5.666], [1.258, 4.448, 6.929], [-2.518, 3.562, 6.933], [0.002, 0.004, 6.927], [-3.777, 4.447, 6.931], [-2.518, 7.123, 6.933], [-6.292, 8.011, 6.928], [-0.002, 3.563, 6.93], [-3.775, 8.009, 6.93], [-5.033, 7.126, 6.926], [-1.261, 4.446, 6.93], [-1.258, 1.796, 8.164], [-5.038, 6.219, 8.158], [-2.519, 2.646, 8.16], [0.0, 2.651, 8.161], [-5.035, 9.773, 8.157], [-3.783, 5.36, 8.162], [-1.259, 5.357, 8.161], [-2.518, 6.209, 8.163], [-3.774, 8.924, 8.156], [1.257, 1.797, 8.163], [-5.034, 10.374, 9.075], [1.256, 4.761, 9.087], [-3.788, 4.766, 9.086], [-2.533, 3.241, 9.082], [-2.5, 6.799, 9.088], [-5.049, 6.803, 9.087], [-3.768, 8.331, 9.081], [0.004, 3.234, 9.092], [-6.298, 8.329, 9.091], [-1.25, 4.771, 9.089], [-1.704, 2.331, 11.886], [-3.376, 5.896, 11.891], [-5.059, 9.452, 11.892], [-1.432, 6.946, 12.852], [0.238, 3.383, 12.851], [-5.636, 6.946, 12.855], [-2.95, 3.962, 13.532], [-4.629, 7.515, 13.53], [1.24, 3.957, 13.531], [-1.013, 4.988, 14.856], [-5.208, 4.986, 14.854], [0.663, 1.424, 14.854], [-1.542, 2.503, 16.298], [-3.222, 6.064, 16.297], [-4.903, 9.624, 16.295], [-0.595, 3.056, 16.958], [-2.274, 6.616, 16.956], [-6.472, 6.615, 16.953], [-2.792, 4.137, 18.32], [-4.472, 7.697, 18.317], [1.405, 4.136, 18.322], [-0.793, 5.22, 19.684], [-4.992, 5.22, 19.68], [0.888, 1.656, 19.684], [0.157, 5.769, 20.345], [-4.045, 5.772, 20.343], [-5.717, 9.326, 20.348], [-2.058, 6.848, 21.782], [-6.25, 6.844, 21.793], [-0.371, 3.286, 21.783]]}}], "run_times": ["structure search with the learned potential PET-MAD, 2 runs (142 to 199 atoms): 997 to 1,164 s each on 16 vCPUs (Intel Xeon).", "r²SCAN relaxation in our DFT code, 2 runs (142 to 199 atoms): 117 to 606 s each on 16 vCPUs (AMD EPYC, Intel Xeon).", "r²SCAN single point in our DFT code, 2 runs (142 to 199 atoms): 228 to 411 s each on 16 vCPUs (Intel Xeon)."]}